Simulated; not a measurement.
{"formula": "MnGaGe", "space_group": "I4/mmm", "property": "optical response and colour of a metal", "method": {"name": "r²SCAN", "program": "dft", "known_error": "In our tests on 21 metals, its reflectance near 633 nm missed the measured one by 4 percentage points in the median, but by 19 to 28 in copper, TiN and AuAl₂, and in an earlier test by 38 in VN."}, "notes": ["The spectrum is that of independent particles, without local fields or spin–orbit coupling. The free electrons' damping isn't calculated, but taken as 0.1 eV. The transitions between bands are smeared by 0.1 eV, and their lifetimes, which would smooth peaks and dips, are left out.", "A reflectance is a flat surface's at normal incidence, and the colour is that of its mirror reflection in daylight. They and ε are means over polarisations. The film is free-standing and has that mean ε, and the sunlight is AM1.5G. The sphere is far smaller than the wavelength, and a value for a range is a mean over photon energy. The dip is the lowest clear local minimum from 390 to 750 nm, and its place is only rough.", "These are the figures of the magnetic order that is given, and can change much with that order. The plasma energy and colour can be far off if the moments are false.", "The lowest plasmon is taken as the first energy at which ε₁ rises through zero with an ε₂ under 2, or under 5 if that zero is sharp. The strongest peak of energy loss can lie far higher. Over 8 eV ε₁ often grazes zero, so the plasmon can be many eV wide, and another zero could have counted. Its energy hasn't been tested against measurement.", "The remaining notes are on the crystal's structure and ground state.", "r²SCAN can give a metal moments that are too large, or that the real one lacks, and can choose the wrong order.", "r²SCAN's large moments on Mn made several metals' volumes over 5% too large in our tests."], "caution": "The crystal's structure or ground state is in some doubt; see the notes after the results.", "values": {"unscreened_plasma_energy_of_free_electrons_eV": 5.18, "least_unscreened_plasma_energy_over_polarisations_eV": 4.7, "polarisation_of_plasmon_and_onset": "across c", "lowest_plasmon_eV": 16.45, "interband_onset_eV": null, "reflectance_percent": {"450 nm": 48, "550 nm": 47, "633 nm": 51, "650 nm": 52}, "permittivity_at_633_nm": {"ε1": 1.6, "ε2": 18}, "dip_in_reflectance": {"wavelength_nm": 480, "reflectance_percent": 45}, "interband_ε2": {"0.5 eV": 35, "0.75 eV": 24, "1 eV": 19, "1.25 eV": 16, "1.5 eV": 20, "2 eV": 16, "3 eV": 19, "5 eV": 14}, "colour_CIELAB": {"L*": 74, "a*": 3, "b*": 0, "C*": 3}, "sunlight_absorbed_by_an_opaque_piece_percent": 45, "daylight_through_a_10_nm_film_percent": 27, "width_of_hyperbolic_range_eV": 0.0, "absorption_of_a_small_sphere_in_water_um2_per_um3": {"400 to 700 nm": 12, "700 to 1350 nm": 6.4}, "mean_interband_ε2_from_800_to_2500_nm": 21}, "structure": {"cell": {"a": 4.016, "c": 11.774}, "sites": [["Mn", "4c", 0, 0.5, 0], ["Ga", "4e", 0, 0, 0.1464], ["Ge", "4e", 0, 0, 0.3577]], "relaxed_in": "r²SCAN", "starting_structure": "a calculated one from the Alexandria database"}, "ground_state": {"method": "r²SCAN", "program": "dft", "energy_above_hull_meV_per_atom": 51, "magnetic_order": "ferromagnetic", "kind_of_order_is_decided_in_this_method": false}, "notes_on_the_results": {"notes": ["The free electrons' plasma energy is 5.18 eV (5.4 across c and 4.7 along c). The plasmon is given for light polarised across c, where the crystal conducts best. That polarisation's ε₁ first rises through zero at 1.30 eV, but with an ε₂ of 19 that is too damped to count as a plasmon. The lowest zero that is sharp, or has little loss, is the plasmon at 16.45 eV.", "Up to 8 eV, the mean ε₂ of the transitions between bands has local peaks of 21 at 1.6 eV, 19 at 2.9 eV and 18 at 4.4 eV. For light polarised across c, the ε₂ of the transitions between bands is already over 1 at 0.3 eV, the lowest energy that is looked at, so no onset is given. A clear window, in which it stays under 1 just above the plasmon, is looked for only where the plasmon lies under 5 eV.", "At 633 nm, by axis, ε is −1.3 + 18i across c and 7.3 + 17i along c. Depending on the polarisation, it reflects 53% across c and 46% along c, a contrast of 8 points by the unrounded values.", "Between 0.5 and 5 eV, a small sphere of it in water absorbs with its most prominent peak at 1.28 eV, where its cross-section for each volume is 7.6 μm² per μm³ and ε is 0.58 + 15i for the polarisation that absorbs most. By 5 eV that cross-section has risen further, to 39. The sphere's plasmon needs ε₁ near −3.5 and a small ε₂.", "From 4.11 eV to 4.43 eV, ε₁ is negative for one polarisation and positive for another, and that is the widest of several such stretches. But to count as hyperbolic it has to be larger in size than ε₂ in both, and no such range is 0.05 eV wide. Within that stretch it comes nearest at 4.38 eV, where ε is −1.1 + 18i across c and 1.4 + 19i along c.", "The remaining notes are on the crystal's structure and ground state.", "Another structure of this formula, one from the Materials Project in space group P4/nmm, lies 10 meV per atom below the crystal.", "The magnetic order is undecided, since the lowest states are too close to rank with confidence."]}, "run_times": {"this_property": ["r²SCAN single point with independent-particle optics (6 atoms, 972 k-points, 40 empty bands, spin-polarised): 30 min on 4 vCPUs (AMD EPYC)."]}}